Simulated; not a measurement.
{"formula": "Ba2NiBiN", "space_group": "P4/mmm", "property": "Bader charges", "method": {"name": "r²SCAN+rVV10, with Bader's analysis of the density", "program": "our DFT code", "known_error": "In our tests on over 100 crystals, our DFT code's and VASP's mean charges of an element differed by 0.01 e in the median, and by about 0.3 e at most, in perchlorates, where our DFT code's match a calculation with all the electrons."}, "notes": ["A Bader charge is not an oxidation state: in a salt it's usually smaller, and in an alloy it also counts how the atoms share the space.", "Our own script averages the atoms' charges, and gives any maximum of the density on a bond between two like atoms of a non-metal or metalloid to those atoms.", "Electrons between the atoms, as in an electride, count as an atom's unless the density has a maximum there.", "The values leave out spin–orbit coupling."], "structure": {"cell": {"a": 6.087, "c": 3.534}, "sites": [["Ba", "2e", 0, 0.5, 0.5], ["Ni", "1a", 0, 0, 0], ["Bi", "1c", 0.5, 0.5, 0], ["N", "1b", 0, 0, 0.5]], "relaxed_in": "r²SCAN+rVV10", "starting_structure": "a calculated one from the Alexandria database"}, "values": {"mean_charges_e": {"Ba": 1.25, "Ni": 0.15, "Bi": -1.28, "N": -1.38}, "mean_basin_volumes_Å3": {"Ba": 26.6, "Ni": 19.8, "Bi": 41.9, "N": 16.0}}, "ground_state": {"method": "r²SCAN+rVV10", "program": "our DFT code", "energy_above_hull_meV_per_atom": 94, "magnetic_order": "none"}, "run_times": {"this_property": ["Our DFT code, r²SCAN+rVV10 single point with Bader charges (5 atoms, 648 k-points): 14 s on 4 vCPUs (AMD EPYC)."]}}